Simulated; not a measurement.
{"formula": "KCl5", "space_group": "Cm", "property": "effective masses", "method": {"name": "r²SCAN+rVV10 without spin–orbit coupling or phonons, as the bare bands' conductivity masses, averaged over each edge's carriers at 300 K", "program": "The DFT code and BoltzTraP2 26.3.1", "known_error": "In our tests against HSE06 with spin–orbit coupling, r²SCAN's mean masses were 8% off for the electrons of 12 semiconductors and 13% off for the holes of nine, which were mostly too light."}, "notes": ["The layers lie in the ab plane.", "A carrier's mass is the harmonic mean over directions.", "The distance to the next band is the least at one k-point, among the states within 0.1 eV of the edge.", "Values are capped at 50 mₑ. A heavier mass is only rough, and the interpolation's noise can make it far too light.", "Coordinates of k are in the reciprocal axes of the conventional cell.", "The remaining notes are on the crystal's structure and ground state.", "DFT overbinds the Cl₃⁻ ion. In our test of the free ion, Cl⁻ and Cl₂ bind by 1.07 eV in CCSD(T), but by 1.50 in r²SCAN and 1.29 in HSE06. So a crystal that holds it can seem more stable than it is, by about that difference for each ion. In our tests on three salts of Br₃⁻ and I₃⁻, which are measured from the solid halogens, r²SCAN and HSE06 differed by under 0.1 eV, against 0.6 to 0.7 for those of F₃⁻.", "The gap of a halide in r²SCAN+rVV10 is typically 25 to 35% too narrow, by our tests."], "caution": "The crystal's structure or ground state is in some doubt; see the notes after the results.", "structure": {"cell": {"a": 7.763, "b": 5.886, "c": 8.491, "beta": 115.38}, "sites": [["K", "2a", 0, 0, 0], ["Cl", "2a", 0.0315, 0, 0.6319], ["Cl", "2a", 0.2644, 0, 0.4106], ["Cl", "2a", 0.3169, 0, 0.8363], ["Cl", "2a", 0.4478, 0, 0.2966], ["Cl", "2a", 0.6471, 0, 0.0789]], "relaxed_in": "r²SCAN+rVV10", "starting_structure": "a calculated one from the Alexandria database"}, "values": {"electron_mass_mₑ": 2.8, "electron_masses_by_direction_mₑ": {"at 2° from [101]": 1.1, "along b": 8.0, "at 4° from [10−1]": "over 50"}, "electron_mass_within_layers_mₑ": 5.4, "electron_density_of_states_mass_mₑ": 6.2, "effective_density_of_conduction_states_at_300_K_per_cm3": 3.9e+20, "conduction_bottom_at": "zone-boundary point k = (0, 0, 0.5)", "distance_to_the_next_conduction_band_eV": 0.33, "hole_mass_mₑ": 2.3, "hole_masses_by_direction_mₑ": {"at 2° from a": 1.4, "along b": 2.2, "at 2° from the normal to the ab plane": 9.0}, "hole_mass_within_layers_mₑ": 1.7, "hole_density_of_states_mass_mₑ": 2.6, "effective_density_of_valence_states_at_300_K_per_cm3": 1e+20, "valence_top_at": "zone-boundary point k = (1, 0, −0.5)", "distance_to_the_next_valence_band_eV": 0.32}, "ground_state": {"method": "r²SCAN+rVV10", "program": "dft", "energy_above_hull_meV_per_atom": 36, "magnetic_order": "none"}, "notes_on_the_results": {"notes": ["Electrons, whose edge lies at the zone-boundary point k = (0, 0, 0.5): 1.06 mₑ at 2° from [101], 8.03 along b and 52 at 4° from [10−1], with a harmonic mean of 2.77. Within the layers the mass runs from 4.05 mₑ along a to 8.03 along b, with a harmonic mean of 5.39. Their density-of-states mass, with all bands and valleys, is 6.18 mₑ. At the edge's own wavevector, the next band lies 0.41 eV higher. Among the states within 0.1 eV of the edge, that vertical distance falls to about 0.33 eV.", "The remaining notes are on the crystal's structure and ground state.", "The crystal's relaxation moved far from the starting structure."]}, "run_times": {"this_property": ["r²SCAN+rVV10 single point with band energies (6 atoms, 63 k-points, bands at 86 k-points): 11 s on 4 vCPUs (AMD EPYC).", "r²SCAN+rVV10 single point with band energies, 4 runs (6 atoms, 63 k-points): from 8 s to 11 s (both of those: bands at 320 k-points) on 16 vCPUs (AMD EPYC), summing to 41 s.", "BoltzTraP2, band interpolation and Boltzmann transport (6 atoms, 5 bands, 598 irreducible k-points): 7 s on 4 vCPUs (Intel Xeon).", "Together these used 12 vCPU-minutes."]}}